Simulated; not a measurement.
{"material": "amorphous Al₄₅Si₂₅Ge₁₉La₁₁ oxide", "family": "silicate glasses and oxynitrides", "design": {"base": "Al", "second": "Si", "second_percent": 25, "third": "La", "third_percent": 11, "fourth": "Ge", "fourth_percent": 19, "nitrogen": 0}, "nominal_atomic_percent": {"Al": 16.54, "Ge": 6.99, "La": 4.04, "O": 63.24, "Si": 9.19}, "method": "One cell of this glass, which learned potentials quenched from the melt and DFT then relaxed. One cell's values scatter about the glass's. Springs kept the hot anions from pairing. So fast a quench leaves more disorder than a real glass has, and the composition may really crystallise or unmix. VASP then calculated the cells in r²SCAN+rVV10 at one k-point, without spin. A cell counts as relaxed if no force is over 0.15 eV/Å. A learned potential proposes how the ions follow a strain or a field, and directions in which it slides are pinned. That can leave one cell's modulus a fifth too high. The moduli are Voigt's averages, an upper bound. Neighbours are counted within 1.32 times the cation's usual distance to its three nearest anions, and their means are over the cations. The mean bond length averages each kind of bond's median. The formation energy is from the elements' crystals and molecules, whose runs had their own cutoff and k-meshes, with no correction. ε∞ and the Born charges are plain r²SCAN's. The spectrum is VASP's r²SCAN+U, with a U of 3 eV on La's 4f shell, in Dudarev's form. It is of independent electrons on a 2×2×2 mesh, with the empty bands raised by HSE06's shift from r²SCAN+U's levels. Tauc's line is fitted where α is 30,000 to 200,000 per cm, and no gap is given where it ends well below the cells' lowest transitions. The index is at 633 nm, from ε∞ in a finite field, with that spectrum's dispersion.", "check_against_measurements": {"summary": "Against measurements on dense films and bulk glasses of oxides and oxynitrides, this method's mean error, and its root-mean-square error in a change, were: density 1% low and 5% (45 cases); Young's modulus 18% low and 21% (29 cases); index 1% high and 3% (34 cases); dielectric constant κ 3% low and 37% (76 cases); Tauc gap 13% low and 23% (31 cases, and 1 with no value). Over amorphous materials of all sorts, they were 1% high and 2% for 50 bond lengths, and 1% high and 13% for 53 coordination numbers. No formation energy or thermal conductivity was compared. Those cases had no U on La, so the Tauc gap and the index with it haven't been compared with measurements.", "properties": {"density": {"bar": "met", "least_change_taken_as_resolved": "12%"}, "Young's modulus": {"bar": "missed, with an error in a change of 21% (23% among films), against a bar of 11% and 64% for predicting no change", "least_change_taken_as_resolved": "26%"}, "refractive index": {"bar": "missed, with an error in a change of 4.1% among films, against a bar of 3.5% and 19% for predicting no change", "least_change_taken_as_resolved": "7%"}, "dielectric constant κ": {"bar": "missed, with an error in a change of 37% (45% among films), against a bar of 15% and 90% for predicting no change", "least_change_taken_as_resolved": "45%"}, "Tauc gap": {"bar": "missed, with an error in a change of 23%, against a bar of 9% and 39% for predicting no change", "least_change_taken_as_resolved": "26%"}, "mean bond length": {"bar": "missed, with an error in a change of 2.7% among films, against a bar of 2% and 22% for predicting no change", "least_change_taken_as_resolved": "4%"}, "mean coordination number": {"bar": "missed, with an error in a change of 13% (15% among films), against a bar of 10% and 69% for predicting no change", "least_change_taken_as_resolved": "17%"}}}, "atoms_in_the_cell": {"Al": 16, "Ge": 7, "La": 4, "O": 62, "Si": 9}, "density_g_per_cm3": 3.781, "mean_coordination": 4.806, "mean_bond_length_angstrom": 1.918, "formation_energy_ev_per_atom": -2.905, "static_dielectric_constant": 10.367, "refractive_index": 1.716, "tauc_gap_ev": 5.39, "electronic_dielectric_constant": 2.894, "hse06_gap_between_levels_at_gamma_ev": 5.006, "failures": ["It gave no elastic constants. They came out unstable, which this method's noise can cause."], "structure_from_the_learned_potential": {"cubic_cell_side_angstrom": 10.666, "positions_angstrom": {"Al": [[5.262, 4.129, 9.989], [2.959, 8.391, 7.251], [0.142, 3.808, 8.38], [8.906, 2.163, 7.084], [3.945, 9.191, 4.456], [1.563, 2.806, 0.379], [8.275, 9.598, 2.102], [5.314, 6.574, 6.983], [8.337, 2.684, 10.261], [1.337, 3.429, 6.055], [10.393, 7.087, 7.823], [0.127, 0.305, 1.702], [7.347, 5.667, 9.288], [1.095, 5.787, 10.015], [5.779, 9.667, 10.634], [8.591, 1.844, 2.481]], "Ge": [[5.969, 0.96, 2.72], [3.566, 3.737, 2.206], [5.487, 8.185, 2.601], [0.111, 8.868, 3.812], [1.756, 6.74, 5.384], [3.694, 1.555, 4.513], [7.987, 6.56, 6.69]], "La": [[10.599, 4.724, 2.97], [7.619, 9.79, 5.58], [6.992, 4.778, 2.001], [2.883, 10.271, 0.677]], "O": [[7.049, 3.967, 9.996], [4.385, 9.57, 6.854], [2.726, 2.053, 9.966], [4.109, 7.234, 8.139], [5.174, 0.156, 1.379], [9.105, 3.085, 1.187], [0.925, 9.564, 2.468], [1.355, 7.503, 6.931], [9.071, 0.323, 1.362], [0.697, 7.208, 4.05], [0.108, 6.142, 0.795], [10.2, 1.265, 3.291], [5.436, 1.128, 4.407], [8.554, 3.448, 3.773], [1.894, 3.244, 7.732], [8.965, 6.215, 2.479], [7.525, 1.16, 10.066], [3.598, 1.302, 7.567], [2.568, 9.586, 8.516], [0.635, 10.085, 0.1], [7.801, 0.589, 7.52], [1.497, 5.014, 5.193], [6.948, 9.366, 9.381], [1.355, 1.448, 1.378], [5.444, 5.928, 9.962], [4.357, 5.561, 5.964], [9.37, 10.009, 9.112], [3.788, 8.731, 2.674], [4.768, 3.898, 0.979], [9.326, 7.774, 6.485], [2.76, 6.311, 10.2], [7.531, 0.224, 3.259], [9.501, 1.093, 5.793], [0.454, 10.032, 5.07], [6.829, 2.341, 2.109], [4.674, 10.653, 9.545], [9.355, 2.76, 8.796], [9.04, 8.879, 3.567], [7.587, 3.027, 6.357], [6.124, 4.131, 4.496], [3.69, 2.082, 2.789], [5.717, 8.984, 4.208], [4.529, 8.306, 10.654], [8.761, 6.232, 8.3], [0.746, 3.96, 10.074], [3.176, 7.85, 5.405], [8.062, 6.209, 0.142], [8.282, 5.443, 5.343], [6.742, 8.879, 1.484], [3.834, 4.836, 3.513], [0.517, 5.559, 8.326], [6.602, 7.65, 6.339], [10.336, 3.439, 6.667], [0.156, 7.835, 9.371], [1.955, 4.032, 1.657], [1.333, 2.022, 4.997], [3.026, 10.659, 4.625], [5.789, 6.523, 2.579], [9.338, 8.438, 0.783], [6.562, 5.573, 7.672], [4.359, 3.623, 8.655], [3.71, 3.077, 5.437]], "Si": [[3.18, 2.566, 8.494], [4.168, 6.969, 9.816], [7.678, 3.943, 5.091], [0.088, 0.959, 4.81], [10.227, 9.121, 10.121], [9.292, 6.781, 0.99], [7.863, 10.642, 9.024], [4.564, 4.409, 4.909], [3.909, 10.478, 8.136]]}}, "structure_relaxed_by_dft": {"cubic_cell_side_angstrom": 10.637, "positions_angstrom": {"Al": [[5.283, 4.125, 9.934], [3.048, 8.378, 7.183], [0.138, 3.753, 8.407], [8.869, 2.155, 7.08], [3.74, 9.107, 4.188], [1.582, 2.714, 0.444], [8.192, 9.604, 2.156], [5.42, 6.593, 6.931], [8.3, 2.64, 10.266], [1.324, 3.414, 6.065], [10.455, 7.06, 7.849], [0.131, 0.285, 1.773], [7.371, 5.667, 9.227], [1.158, 5.686, 10.044], [5.785, 9.704, 10.6], [8.537, 1.839, 2.515]], "Ge": [[5.815, 1.064, 2.721], [3.598, 3.77, 2.21], [5.386, 8.137, 2.436], [10.6, 8.791, 3.893], [1.715, 6.716, 5.412], [3.654, 1.566, 4.595], [8.107, 6.588, 6.601]], "La": [[10.567, 4.749, 3.041], [7.116, 10.005, 5.555], [7.01, 4.776, 1.956], [2.838, 10.157, 0.562]], "O": [[7.057, 3.944, 9.952], [4.538, 9.581, 6.843], [2.706, 1.984, 9.935], [4.202, 7.245, 8.087], [5.083, 0.151, 1.403], [9.076, 3.054, 1.201], [0.772, 9.43, 2.496], [1.493, 7.389, 7.024], [9.037, 0.329, 1.422], [0.649, 7.142, 4.067], [0.164, 6.128, 0.812], [10.178, 1.248, 3.337], [5.41, 1.102, 4.508], [8.52, 3.397, 3.762], [1.869, 3.212, 7.738], [8.964, 6.234, 2.48], [7.466, 1.113, 10.092], [3.611, 1.315, 7.499], [2.635, 9.578, 8.435], [0.581, 10.134, 0.112], [7.701, 0.644, 7.525], [1.485, 4.98, 5.192], [6.902, 9.321, 9.312], [1.45, 1.367, 1.484], [5.503, 5.919, 9.894], [4.379, 5.648, 5.924], [9.327, 10.001, 9.062], [3.638, 8.598, 2.467], [4.748, 3.925, 0.941], [9.587, 7.573, 6.345], [2.821, 6.258, 10.143], [7.406, 0.283, 3.246], [9.482, 1.069, 5.833], [0.487, 9.96, 5.098], [6.767, 2.38, 2.094], [4.693, 0.049, 9.518], [9.324, 2.71, 8.803], [8.865, 8.866, 3.645], [7.538, 2.988, 6.327], [6.091, 4.136, 4.468], [3.881, 2.137, 2.857], [5.515, 8.924, 4.063], [4.56, 8.293, 10.591], [8.744, 6.373, 8.293], [0.78, 3.875, 10.098], [3.092, 7.9, 5.328], [8.106, 6.143, 0.131], [8.292, 5.399, 5.286], [6.707, 8.891, 1.438], [3.801, 4.89, 3.512], [0.487, 5.503, 8.398], [6.704, 7.677, 6.276], [10.294, 3.432, 6.676], [0.216, 7.876, 9.361], [1.952, 3.963, 1.712], [1.371, 1.971, 5.05], [2.992, 10.632, 4.485], [5.715, 6.482, 2.431], [9.299, 8.422, 0.766], [6.627, 5.543, 7.591], [4.34, 3.607, 8.636], [3.68, 3.136, 5.455]], "Si": [[3.168, 2.543, 8.478], [4.219, 6.949, 9.748], [7.639, 3.919, 5.068], [0.094, 0.908, 4.853], [10.178, 9.125, 10.096], [9.313, 6.771, 0.979], [7.816, 10.608, 8.995], [4.544, 4.456, 4.9], [3.978, 10.479, 8.091]]}}, "run_times": ["melt and quench on the learned potential PET-MAD-S 1.6 (with VASP's single points, to correct its pressure), 6 runs (98 to 103 atoms): 5,322 to 7,241 s each on 4 vCPUs (AMD EPYC).", "r²SCAN+rVV10 relaxation in VASP, 6 runs (98 to 103 atoms): 475 to 1,817 s each on 16 vCPUs (AMD EPYC, Intel Xeon).", "r²SCAN response to a field in VASP, 4 runs (98 to 103 atoms): 1,982 to 2,247 s each on 16 vCPUs (AMD EPYC, Intel Xeon).", "r²SCAN+rVV10 force constants in VASP, 4 runs (98 to 103 atoms): 1,220 to 1,776 s each on 16 vCPUs (AMD EPYC, Intel Xeon).", "r²SCAN+rVV10 elastic constants in VASP, with no result: 2,482 s on 16 vCPUs (AMD EPYC).", "HSE06 levels in VASP, 4 runs (98 to 103 atoms): 192 to 318 s each on 16 vCPUs (AMD EPYC, Intel Xeon).", "r²SCAN+rVV10 elastic constants in VASP, 5 runs (98 to 103 atoms): 1,840 to 2,942 s each on 16 vCPUs (AMD EPYC, Intel Xeon).", "r²SCAN+U levels in VASP, 4 runs (98 to 103 atoms): 163 to 205 s each on 4 vCPUs (AMD EPYC).", "r²SCAN+U optical spectrum in VASP, 4 runs (98 to 103 atoms): 500 to 976 s each on 16 vCPUs (AMD EPYC, Intel Xeon)."]}